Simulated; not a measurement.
{"reaction": "Cu(thd)2 + NH3 → Cu(NH2)(thd) + Hthd", "what": "Exchange of thd in bis(2,2,6,6-tetramethyl-3,5-heptanedionato)copper with NH3, in the gas", "ligands": {"thd": "2,2,6,6-tetramethyl-3,5-heptanedionato", "NH2": "amido"}, "about": "Each species is calculated as one uncharged molecule in vacuum, in its lowest form found, whatever its form in a real solid, liquid or vapour. Molecules are chosen to fill series, and some have never been made.", "series": ["Exchange of X in CuX2 with NH3, in the gas", "Exchange of thd in Cu(thd)2 with a co-reactant, in the gas"], "method": {"program": "The DFT code, in Gaussian basis sets, with all electrons and scalar relativity (X2C).", "structures": "Shapes, conformers and spins were searched with the learned potential OrbMol-v2. The lowest few of each spin were then relaxed in PBE0-D3(BJ), which also gave the harmonic vibrations. That used x2c-TZVPPall on C and H, and the energies' basis on other atoms.", "energies": "Single points on those structures, each with a search for lower electronic states, in x2c-TZVPPall (quadruple zeta from K on) with added diffuse functions, and with no counterpoise correction. Open shells are unrestricted, and so is a singlet where that lowers it. Each species has the spin that is lowest in ωB97M-V, which is the main method. ωB97M(2) is a double hybrid. Its second-order term can fail badly for a partly filled d shell, above all in the first row.", "thermal_terms": "An ideal gas at 1 bar, of rigid rotors with PBE0-D3(BJ)'s unscaled harmonic vibrations. The entropy of modes under about 100 cm⁻¹ is damped by Grimme's formula. Only one conformer counts, so entropies and free energies of floppy molecules are rough. All the methods share these terms, and the spin–orbit shift.", "charges_and_bond_orders": "Intrinsic charges and spin populations come from the DFT code's own form of intrinsic atomic orbitals, and bond orders are Wiberg–Mayer indices in similar orbitals.", "spin_orbit_coupling": "Only degenerate radicals' first-order lowering is counted, from their PBE0 orbitals, or for a free atom from the DFT code's built-in PBE atom."}, "check_against_measurements": "This reaction counts as unchecked, as the check had too few cases like it. On 30 measured exchange enthalpies (nearly all the mean, per ligand, of replacing all of a centre's halides, methyls or hydrides with HF or water), ωB97M-V is off by a mean of 5 kJ/mol (11%), and passes the marks that were set beforehand.", "check_of_the_search": "Of 139 random reactions that were searched again, with 2.5 times the effort and other random starts, 0 of 263 species and 2 of 32 saddles came out over 4 kJ/mol lower. The largest fall in a barrier was 41 kJ/mol (13%). The reaction enthalpies moved by a mean of 0.1 kJ/mol (0.04%). That leaves out 1 whose repeat hadn't ended.", "products_less_reactants": {"enthalpy_at_298_K_kJ_per_mol": {"ωB97M-V": 112.3, "PBE0-D3(BJ)": 104.3, "r²SCAN-D4": 104.7, "ωB97M(2)": 106.9}, "agreement": "The 4 values agree on its sign. They span 8 kJ/mol, or 7% of ωB97M-V's.", "its_parts_kJ_per_mol": {"ωB97M-V electronic energy": 115.2, "spin–orbit shift": 0.0, "PBE0-D3(BJ) zero-point energy": 1.3, "heating to 298 K": -4.2}, "PBE0-D3(BJ)_entropy_at_298_K_J_per_mol_K": 59, "ωB97M-V_Gibbs_energy_at_1_bar_kJ_per_mol": {"298 K": 95, "500 K": 81, "700 K": 66}, "D3(BJ)_dispersion's_part_of_PBE0's_value_kJ_per_mol": 12.4}, "barrier": {"path": "One step, in the reactant's spin, in which one molecule of the co-reactant binds to the centre, and passes a hydrogen to the leaving ligand's donor atom. No other mechanism was searched, and one may be faster. Any complex of the two reactants isn't calculated here. Where a Lewis acid meets a base such as NH3 or H2O, the barrier from their complex can be higher by 100 kJ/mol or more.", "no_result": "In 32 tries the learned potential OrbMol-v2 found no saddle point that joins these reactants and products. That doesn't show that there is none."}, "species": [{"species": "Cu(thd)2", "name": "bis(2,2,6,6-tetramethyl-3,5-heptanedionato)copper", "formula": "C22H38CuO4", "spin": "doublet", "⟨S²⟩_in_ωB97M-V": 0.753, "starts_relaxed": {"by the learned potential": 48, "by DFT, until clearly higher": 2}, "in_PBE0-D3(BJ)": {"bonds_to_the_centre": [{"ligand": "thd", "count": 2, "binds": "by 2 of its 2 possible donor atoms", "distances_Å": {"Cu–O": [1.903, 1.903]}, "sum_of_those_bonds'_orders": 0.58, "ligand's_intrinsic_charge_e": -0.64}], "angles_degrees": {"O–Cu–O": [88, 92, 180]}, "centre's_charge_e": {"intrinsic": 1.28, "Bader": 1.25}, "centre's_intrinsic_spin_population": 0.68, "dipole_moment_D": 0.01, "highest_filled_level_eV": -6.34, "orbital_gap_eV": 4.81, "zero_point_energy_kJ_per_mol": 1485.2, "entropy_at_298_K_J_per_mol_K": 818, "strongest_harmonic_infrared_bands_[cm⁻¹,km/mol]": [[1498, 659], [1569, 1018], [1631, 1131], [3047, 309], [3121, 310]], "atoms_Å": "Cu 0.000 0.000 0.000; C -4.157 0.667 1.870; C -3.954 -0.717 1.248; C -3.570 -1.716 2.343; C -5.247 -1.168 0.583; C -2.771 -0.616 0.285; O -1.693 -0.247 0.834; C -2.912 -0.914 -1.071; C -1.865 -0.835 -1.991; C -2.077 -1.172 -3.467; C -1.705 0.071 -4.279; C -3.504 -1.586 -3.801; C -1.121 -2.316 -3.818; O -0.681 -0.491 -1.708; H -3.245 1.006 2.358; H -4.959 0.626 2.610; H -4.435 1.401 1.109; H -4.368 -1.774 3.087; H -3.421 -2.715 1.928; H -2.650 -1.408 2.838; H -5.569 -0.472 -0.193; H -5.151 -2.161 0.140; H -6.039 -1.216 1.333; H -3.879 -1.219 -1.427; H -2.374 0.904 -4.050; H -1.787 -0.146 -5.346; H -0.683 0.380 -4.061; H -3.573 -1.809 -4.868; H -4.219 -0.790 -3.583; H -3.805 -2.482 -3.256; H -0.092 -2.038 -3.594; H -1.199 -2.550 -4.882; H -1.365 -3.218 -3.253; C 3.584 1.735 -2.320; C 3.956 0.710 -1.245; C 4.141 -0.664 -1.894; C 5.256 1.131 -0.574; C 2.773 0.607 -0.283; O 1.692 0.250 -0.835; C 2.917 0.893 1.076; C 1.869 0.817 1.995; C 2.083 1.143 3.473; C 3.512 1.546 3.809; C 1.703 -0.103 4.277; C 1.134 2.290 3.832; O 0.682 0.484 1.710; H 3.447 2.727 -1.884; H 4.382 1.798 -3.063; H 2.660 1.448 -2.820; H 3.224 -0.982 -2.388; H 4.942 -0.619 -2.635; H 4.411 -1.417 -1.150; H 5.568 0.417 0.191; H 6.049 1.179 -1.323; H 5.176 2.118 -0.115; H 3.886 1.188 1.434; H 3.583 1.762 4.877; H 4.223 0.747 3.586; H 3.820 2.444 3.269; H 2.367 -0.938 4.043; H 0.680 -0.404 4.057; H 1.787 0.107 5.346; H 1.214 2.517 4.897; H 1.384 3.195 3.273; H 0.103 2.020 3.607"}}, {"species": "NH3", "name": "ammonia", "formula": "H3N", "smiles": "N", "spin": "singlet"}, {"species": "Cu(NH2)(thd)", "name": "amido(2,2,6,6-tetramethyl-3,5-heptanedionato)copper", "formula": "C11H21CuNO2", "spin": "doublet", "⟨S²⟩_in_ωB97M-V": 0.757, "starts_relaxed": {"by the learned potential": 36, "by DFT, until clearly higher": 2}, "in_PBE0-D3(BJ)": {"bonds_to_the_centre": [{"ligand": "NH2", "count": 1, "distances_Å": {"Cu–N": 1.782}, "bond_order": 0.79, "relaxed_force_constant_N_per_m": 339, "ligand's_intrinsic_charge_e": -0.46}, {"ligand": "thd", "count": 1, "binds": "by 2 of its 2 possible donor atoms", "distances_Å": {"Cu–O": [1.89, 1.89]}, "sum_of_those_bonds'_orders": 0.54, "ligand's_intrinsic_charge_e": -0.66}], "angles_degrees": {"N–Cu–O": [133], "O–Cu–O": [94]}, "centre's_charge_e": {"intrinsic": 1.12, "Bader": 1.06}, "centre's_intrinsic_spin_population": 0.56, "dipole_moment_D": 1.56, "highest_filled_level_eV": -6.5, "orbital_gap_eV": 4.32, "zero_point_energy_kJ_per_mol": 808.5, "entropy_at_298_K_J_per_mol_K": 571, "strongest_harmonic_infrared_bands_[cm⁻¹,km/mol]": [[1467, 268], [1487, 158], [1567, 584], [1635, 498], [3121, 159]], "atoms_Å": "Cu 0.000 0.000 0.000; N 0.476 -0.054 -1.717; H 0.558 -0.888 -2.279; H 0.705 0.745 -2.288; C -3.553 0.365 4.028; C -3.333 0.325 2.522; C -4.086 -0.871 1.932; C -3.862 1.620 1.898; C -1.866 0.188 2.118; O -1.673 0.159 0.866; C -0.856 0.104 3.080; C 0.503 -0.022 2.783; C 1.549 -0.107 3.893; C 2.298 -1.431 3.720; C 0.961 -0.042 5.296; C 2.522 1.059 3.698; O 0.984 -0.077 1.612; H -3.208 -0.550 4.514; H -3.047 1.215 4.490; H -4.620 0.465 4.232; H -5.152 -0.781 2.151; H -3.729 -1.809 2.362; H -3.954 -0.915 0.851; H -3.728 1.610 0.818; H -4.926 1.727 2.118; H -3.342 2.491 2.304; H -1.144 0.140 4.114; H 3.095 -1.505 4.463; H 1.627 -2.282 3.857; H 2.739 -1.498 2.726; H 0.433 0.897 5.472; H 0.273 -0.868 5.488; H 1.769 -0.108 6.027; H 3.320 1.003 4.441; H 2.014 2.018 3.818; H 2.967 1.028 2.704"}}, {"species": "Hthd", "name": "2,2,6,6-tetramethyl-3,5-heptanedione (enol)", "formula": "C11H20O2", "smiles": "CC(C)(C)C(=O)/C=C(\\O)C(C)(C)C", "spin": "singlet"}], "run_times": ["search over shapes, conformers and spins, with the learned potential OrbMol-v2, 4 runs (4 to 65 atoms): 11 to 901 s each on 4 vCPUs (AMD EPYC).", "PBE0-D3(BJ) relaxations and vibrations, in the DFT code (65 atoms): 128 s on one H200.", "single points in four functionals, with PBE0's charges and bond orders, in the DFT code (65 atoms): 62 s on one H200.", "PBE0-D3(BJ) relaxations and vibrations, in the DFT code (4 atoms): 7 s on 4 vCPUs (AMD EPYC).", "single points in four functionals, with PBE0's charges and bond orders, in the DFT code (4 atoms): 15 s on 4 vCPUs (AMD EPYC).", "PBE0-D3(BJ) relaxations and vibrations, in the DFT code, 2 runs (33 to 36 atoms): 122 to 868 s each on 16 vCPUs (AMD EPYC).", "single points in four functionals, with PBE0's charges and bond orders, in the DFT code, 2 runs (33 to 36 atoms): 116 to 293 s each on 16 vCPUs (AMD EPYC).", "search for the saddle point, with the learned potential OrbMol-v2 (69 atoms): 4,418 s on 4 vCPUs (AMD EPYC)."]}